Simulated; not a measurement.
{"formula": "Sc3Zr3CuTe2", "space_group": "P-62m", "property": "Bader charges", "method": {"name": "r²SCAN, with Bader's analysis of the density", "program": "our DFT code", "known_error": "In our tests on over 100 crystals, our DFT code's and VASP's mean charges of an element differed by 0.01 e in the median, and by about 0.3 e at most, in perchlorates, where our DFT code's match a calculation with all the electrons."}, "notes": ["A Bader charge is not an oxidation state: in a salt it's usually smaller, and in an alloy it also counts how the atoms share the space.", "Our own script averages the atoms' charges, and gives any maximum of the density on a bond between two like atoms of a non-metal or metalloid to those atoms.", "Electrons between the atoms, as in an electride, count as an atom's unless the density has a maximum there.", "The values leave out spin–orbit coupling."], "structure": {"cell": {"a": 7.714, "c": 3.842}, "sites": [["Sc", "3f", 0.3982, 0, 0], ["Zr", "3g", 0.7638, 0, 0.5], ["Cu", "1a", 0, 0, 0], ["Te", "2d", "1/3", "2/3", 0.5]], "relaxed_in": "r²SCAN", "starting_structure": "a calculated one from the Open Quantum Materials Database"}, "values": {"mean_charges_e": {"Sc": 1.3, "Zr": 0.62, "Cu": -2.22, "Te": -1.77}, "mean_basin_volumes_Å3": {"Sc": 13.6, "Zr": 21.3, "Cu": 24.0, "Te": 34.6}}, "ground_state": {"method": "r²SCAN", "program": "our DFT code", "energy_above_hull_meV_per_atom": 27, "magnetic_order": "none"}, "run_times": {"this_property": ["Our DFT code, r²SCAN single point with Bader charges (9 atoms, 637 k-points): 45 s on 4 vCPUs (AMD EPYC)."]}}